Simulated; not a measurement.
{"formula": "Ba2Sr2CaTi5O15", "space_group": "Pm", "property": "elastic stiffness", "method": {"name": "r²SCAN, from the stresses under strains of about 1% with the atoms relaxed, at 0 K", "program": "dft", "known_error": "In our tests of r²SCAN on semiconductors and insulators without moments, the bulk modulus was typically 6% from the measured one (167 crystals), and the shear modulus 4%, mostly too high (57)."}, "notes": ["The constants are the independent ones, in Voigt's notation, with x along a and y in the plane of a and b.", "The first three moduli are a polycrystal's, as Hill's means of Reuss's and Voigt's bounds, and they give the sound speeds and the Debye temperature. The hydrostatic bulk modulus is a single crystal's, in the limit of zero pressure. The minimum conductivity is Cahill's estimate of what vibrations alone would carry in the same solid fully disordered, at high temperature, and isn't the crystal's.", "An elastically stable crystal can still have unstable vibrations.", "The remaining notes are on the crystal's structure and ground state.", "The gap in r²SCAN is typically 20 to 30% too narrow, by our tests."], "structure": {"cell": {"a": 8.803, "b": 3.916, "c": 8.921, "beta": 88.94}, "sites": [["Ba", "1a", 0, 0, 0], ["Ba", "1a", 0.2025, 0, 0.3991], ["Sr", "1a", 0.3994, 0, 0.7926], ["Sr", "1a", 0.599, 0, 0.19], ["Ca", "1a", 0.7883, 0, 0.5757], ["Ti", "1b", 0.0929, 0.5, 0.6942], ["Ti", "1b", 0.3037, 0.5, 0.089], ["Ti", "1b", 0.5015, 0.5, 0.4948], ["Ti", "1b", 0.6967, 0.5, 0.8871], ["Ti", "1b", 0.8947, 0.5, 0.2972], ["O", "1a", 0.1094, 0, 0.7061], ["O", "1a", 0.3115, 0, 0.1036], ["O", "1a", 0.517, 0, 0.5089], ["O", "1a", 0.7003, 0, 0.9046], ["O", "1a", 0.8968, 0, 0.3156], ["O", "1b", 0.1037, 0.5, 0.2057], ["O", "1b", 0.212, 0.5, 0.9056], ["O", "1b", 0.3102, 0.5, 0.6056], ["O", "1b", 0.419, 0.5, 0.3048], ["O", "1b", 0.5052, 0.5, 1.0025], ["O", "1b", 0.6074, 0.5, 0.7058], ["O", "1b", 0.7124, 0.5, 0.4205], ["O", "1b", 0.7968, 0.5, 0.1163], ["O", "1b", 0.9047, 0.5, 0.8061], ["O", "1b", 1.0014, 0.5, 0.5123]], "relaxed_in": "r²SCAN", "starting_structure": "a calculated one from the Materials Project"}, "values": {"bulk_modulus_GPa": 131, "shear_modulus_GPa": 65.9, "young_modulus_GPa": 169, "poisson_ratio": 0.28, "elastically_stable": true, "elastic_constants_GPa": {"C11": 241, "C12": 110, "C13": 84.0, "C22": 238, "C23": 104, "C33": 180, "C44": 82.9, "C55": 51.1, "C66": 110, "C15": -11.4, "C25": -6.9, "C35": -40.4, "C46": -16.8}, "density_g_per_cm3": 5.23, "hydrostatic_bulk_modulus_GPa": 122, "bulk_modulus_bounds_GPa": [122, 139], "shear_modulus_bounds_GPa": [59.0, 72.8], "universal_anisotropy_index": 1.3, "bulk_over_shear_modulus": 1.98, "young_moduli_along_x_y_z_GPa": [180, 154, 102], "linear_compressibilities_along_x_y_z_per_TPa": [2.1, 1.22, 4.89], "longitudinal_sound_speed_km_per_s": 6.46, "transverse_sound_speed_km_per_s": 3.55, "mean_sound_speed_km_per_s": 3.95, "debye_temperature_K": 510, "minimum_lattice_thermal_conductivity_W_per_m_K": 1.4}, "ground_state": {"method": "r²SCAN", "program": "dft", "energy_above_hull_meV_per_atom": 17, "magnetic_order": "none"}, "run_times": {"this_property": ["r²SCAN relaxation in a fixed cell for the elastic constants, 9 runs (25 atoms, 72 k-points): from 36 s (6 steps) to 72 s (7 steps) on 16 vCPUs (AMD EPYC), summing to 8.2 min."]}}